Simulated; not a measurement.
{"formula": "Mg5Rh6Zn", "space_group": "Immm", "property": "orbital make-up of the electronic states", "method": {"name": "r²SCAN, with Löwdin's projections of the states", "program": "our DFT code", "known_error": "In our tests on 61 crystals, our DFT code and VASP agreed within 0.05 eV on a centre and 1 point on a share nine times in ten, but another choice of orbitals often changes a share by 10 to 60% of itself, and typically moves a centre by 0.1 eV, or by 0.3 for an early metal's d and 0.7 for a metal's p."}, "notes": ["Our DFT code projects the states on free atoms' orbitals, made orthogonal by Löwdin's method, and our own script averages over energy, so counts and shares are approximate.", "A shell's centre is the mean energy of the middle 80% of its filled states, over all its element's atoms, and its marks are the means around their 10% and 90% points. Its count includes its share of the bonds, so a formally empty shell has one too.", "In our tests against measurement (in arXiv:1505.05245 and arXiv:2007.11150), r²SCAN put the d states of Zn and Cd 1.6 to 3.2 eV too high.", "Energies are from the Fermi level, and states are counted down to −12 eV, or −17 for Zn 3d. A shell may have gaps between its marks, so its centre is a mean and needn't be a level. Weight in a distant band can pull a mark far out, and the centre too.", "Densities of states are of both spins, and are converged to about 5%, except beside narrow peaks and in dips. Those at the Fermi level are averaged over about 0.1 eV, so beside a steep edge they take in its tail.", "The rest of the states lies in shells that aren't named, such as most elements' outer s, or in no orbital, as between the atoms. Most metals' empty p shells aren't projected on, so their neighbours' counts and shares take in part of that weight."], "values": {"filled_shells": {"Rh 4d": {"electrons_per_atom": 8.8, "centre_eV": -1.76, "lower_mark_eV": -3.4, "upper_mark_eV": -0.5}, "Zn 3d": {"electrons_per_atom": 10.0, "centre_eV": -6.57, "lower_mark_eV": -6.6, "upper_mark_eV": -6.1}}, "states_at_the_fermi_level_per_eV_per_atom": 0.48, "mean_states_per_eV_per_atom_in_ranges_from_the_fermi_level": {"−1.5 to 0 eV": 1.49, "−0.3 to 0 eV": 0.79, "0 to 0.3 eV": 0.42, "0 to 1.5 eV": 0.26}, "shares_at_the_fermi_level_percent": {"Rh 4d": 67, "the rest": 32}, "states_at_the_fermi_level_per_eV_per_atom_of_its_element": {"Rh 4d": 0.65, "Zn 3d": 0.026}}, "structure": {"cell": {"a": 4.344, "b": 6.14, "c": 13.027}, "sites": [["Mg", "2a", 0, 0, 0], ["Mg", "4i", 0, 0, 0.3304], ["Mg", "4j", 0.5, 0, 0.1653], ["Rh", "4h", 0, 0.2397, 0.5], ["Rh", "8l", 0, 0.2549, 0.1638], ["Zn", "2d", 0.5, 0, 0.5]], "relaxed_in": "r²SCAN", "starting_structure": "a calculated one from the Alexandria database"}, "ground_state": {"method": "r²SCAN", "program": "our DFT code", "energy_above_hull_meV_per_atom": 0, "magnetic_order": "none"}, "notes_on_the_results": {"notes": ["Within 1.5 eV of the Fermi level the density of states, per eV and atom and averaged over about 0.1 eV, is highest (2.15) at −0.85 eV. It stays above half of that from −1.73 to −0.23 eV, which reaches beyond those 1.5 eV. Within 1.5 eV of the Fermi level it is lowest (0.13) at +1.35 eV."]}, "run_times": {"this_property": ["Our DFT code, r²SCAN single point with density of states (12 atoms, 9×9×9 k-mesh, 16×16×16 k-mesh for the density of states): 50 s on 16 vCPUs (AMD EPYC)."]}}